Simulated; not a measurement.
{"fragment": "B", "formula": "B", "face": "Ir(100)", "about": "Part of a network of reactions for the thermal atomic layer deposition of Ir on itself. The slab was cut from the crystal at rev-vdW-DF2's lattice (a = 3.859 Å), and is 7.7 Å thick, with its lowest 60% of atoms held. In rev-vdW-DF2 its surface energy is 22% above that of the lowest face that was tried, (111). In rev-vdW-DF2's tests of this slab with Cl, CO and an adatom, a finer k-mesh than the energies' moved an energy of adsorption by up to 0.009 eV (0.5%), a wider cell (where the site was the same) by 0.02 eV (0.9%), and more held layers by 0.06 eV (3.3%), where the percentages are of those energies' mean size. This face is as it was cut. A real clean Ir(100) takes on a denser, nearly hexagonal top layer, which many adsorbates undo, and which wasn't calculated.", "method": "Plane-wave PAW DFT. rev-vdW-DF2 made the structures and vibrations, from starts that learned potentials proposed, and r²SCAN+rVV10, optB88-vdW and RPBE are single points on those structures. optB88-vdW is close kin to rev-vdW-DF2, so their agreement shows little, and RPBE has no dispersion, so it binds large fragments too weakly. A star marks what is adsorbed. Each fragment is alone in its cell on a clean face, where a film that grows is crowded and rough. Energies are electronic, with no zero-point energy unless they say so. The slab is Ir80, with its lowest 48 atoms held, in a cell of 1.19 nm² by 22.5 Å, with a dipole correction. Its k-mesh is 2×2 shifted for structures and 3×3 shifted for energies, which are extrapolated from a Gaussian smearing of 0.2 eV. Each energy had a search for lower electronic states. rev-vdW-DF2's also tested for a magnet, and the other methods have spin only where it found one. Free molecules and solids were relaxed in rev-vdW-DF2 too, in cells and meshes of their own, and each method has one cutoff for them and the slab. Atoms count as bonded within 1.22 times the sum of their covalent radii plus 0.1 Å, and hollows of different stacking aren't told apart. Wavenumbers are with the slab held still, so by the reduced mass the stretch of a bond to one of its atoms is too low, by up to about half where that atom is much the lighter.", "search": "The learned potential PET-MAD relaxed 32 starts, which were made by docking it at random sites. Another learned potential relaxed 48 more starts. DFT relaxed 1 of the proposed structures.", "known_errors": ["Against 9 binding energies of H, O and small molecules on Ru, Rh and Ir, derived from measurements, the mean absolute error was 0.33 eV (29% of the mean size) in rev-vdW-DF2, 0.49 (43%) in r²SCAN+rVV10, 0.33 (29%) in optB88-vdW and 0.29 (25%) in RPBE. In rev-vdW-DF2, all of them were too strong. RPBE's error is mostly that of NH₃ and two alkanes, which it binds too weakly or not at all. In rev-vdW-DF2, 7 differences between them of over 0.2 eV (0.61 on average) were 25% off, and 100% had the right sign. So rev-vdW-DF2 missed our pass mark (0.2 eV and 25%, with differences under 50% off and 85% right in sign). Trends between faces are barely tested. No measured case had a halogen, a precursor or a large ligand, or was on Mo or a compound.", "No measured case had B, Si, P, a bare cluster or a C–C scission, and the error in an energy of formation grows with each atom.", "A random 75 early fragments were searched again, about three times as hard and from another seed. In rev-vdW-DF2 that found a state over 0.1 eV lower (3% of a mean formation energy) in 6 of them, by at most 0.8 eV. The larger ones among them had had about 50 to 65 starts on PET-MAD, where later ones have 112."], "formation_energy_eV": {"reaction": "BH3(g) → B* + 1.5 H2(g)", "rev-vdW-DF2": -2.45, "r²SCAN+rVV10": -2.67, "optB88-vdW": -2.25, "RPBE": -2.2, "range": "0.47 eV, 20% of their mean size (0.42 eV without RPBE)", "signs": "agree"}, "in_rev-vdW-DF2": {"bonded": "B to 5 Ir", "bonds_to_the_slab_Å": {"B1–Ir(s)": [2.1, 2.1, 2.1, 2.1, 2.62]}, "bader_charge_e": 0.2, "work_function_eV": {"clean": 5.81, "with_it": 5.84}, "d_band_centre_of_the_bonded_atoms_when_clean_eV": -2.19, "largest_move_of_a_slab_atom_Å": 0.08, "wavenumbers_cm-1": "390 548 550", "structure_Å": "B1 0.00 0.00 0.78; Ir(s) 0.00 0.00 -1.84; Ir(s) -1.40 1.40 0.07; Ir(s) -1.40 -1.40 0.07; Ir(s) 1.40 1.40 0.07; Ir(s) 1.40 -1.40 0.07"}, "run_times": ["a search for a fragment's poses with the learned potential PET-MAD (81 atoms): 54 s on 16 vCPUs (AMD EPYC).", "relaxations with a learned potential, and not DFT (81 atoms): 3 s on one shared H100.", "rev-vdW-DF2 relaxation of a slab, 2 runs (80 to 81 atoms): 58 to 195 s each on 16 vCPUs (Intel Xeon).", "rev-vdW-DF2 single point on a slab, with a search for lower electronic states, 3 runs (80 to 81 atoms): 42 to 481 s each on 16 vCPUs (AMD EPYC, Intel Xeon).", "r²SCAN+rVV10 single point on a slab, with a search for lower electronic states, 2 runs (80 to 81 atoms): 176 to 184 s each on 16 vCPUs (AMD EPYC).", "optB88-vdW single point on a slab, with a search for lower electronic states, 2 runs (80 to 81 atoms): 99 s each on 16 vCPUs (Intel Xeon).", "RPBE single point on a slab, with a search for lower electronic states, 2 runs (80 to 81 atoms): 35 to 84 s each on 16 vCPUs (AMD EPYC, Intel Xeon).", "rev-vdW-DF2 force constants of an adsorbate by finite differences in the DFT code (81 atoms): 204 s on 16 vCPUs (Intel Xeon)."]}